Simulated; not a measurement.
{"formula": "Ba5Mg", "space_group": "P4/mmm", "property": "Bader charges", "method": {"name": "r²SCAN, with Bader's analysis of the density", "program": "our DFT code", "known_error": "In our tests on over 100 crystals, our DFT code's and VASP's mean charges of an element differed by 0.01 e in the median, and by about 0.3 e at most, in perchlorates, where our DFT code's match a calculation with all the electrons."}, "notes": ["Sites are numbered by element in the order of the structure's list, and are given only where an element's atoms differ by 0.05 e or more.", "A Bader charge is not an oxidation state: in a salt it's usually smaller, and in an alloy it also counts how the atoms share the space.", "Our own script averages the atoms' charges, and gives any maximum of the density on a bond between two like atoms of a non-metal or metalloid to those atoms."], "caution": "Some of these results are doubtful; see the notes after them.", "structure": {"cell": {"a": 4.403, "c": 18.407}, "sites": [["Ba", "1a", 0, 0, 0], ["Ba", "2g", 0, 0, 0.3845], ["Ba", "2h", 0.5, 0.5, 0.1895], ["Mg", "1d", 0.5, 0.5, 0.5]], "relaxed_in": "r²SCAN", "starting_structure": "a calculated one from the Alexandria database"}, "values": {"mean_charges_e": null}, "ground_state": {"method": "r²SCAN", "program": "our DFT code", "energy_above_hull_meV_per_atom": 0, "magnetic_order": "ferrimagnetic", "kind_of_order_is_decided_in_this_method": false}, "notes_on_the_results": {"notes": ["A run for this analysis departs from the ground state's: the energy differs by over 25 meV per atom. So one of the two isn't converged, or they are in different states. For that reason its figures, which follow, don't count as the crystal's values.", "Bader charges, in e, as each element's mean: Ba +0.26 and Mg −1.30.", "Where an element's atoms differ, their charges by site are: Ba1 −0.01, Ba2 +0.69 and Ba3 −0.03.", "The atoms' regions have mean volumes, in Å³, of: Ba 60.1 and Mg 56.6.", "The remaining notes are on the crystal's structure and ground state.", "DFT often gives a metal weak moments that the real one lacks, so this one's may not be real."]}, "run_times": {"this_property": ["Our DFT code, r²SCAN single point with Bader charges, 2 runs (6 atoms, 256 k-points, spin-polarised): 3.6 to 4.2 min each on 4 vCPUs (AMD EPYC)."]}}